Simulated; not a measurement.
{"formula": "BiNi2Se3", "space_group": "P-3m1", "property": "magnetic ground state among collinear orders", "method": {"name": "r²SCAN", "program": "dft", "known_error": "On metals of V to Ni other than oxides and halides in our tests, it told rightly whether a magnet has a net moment or is an antiferromagnet in 82 of 96, made strong magnets' net moments 14% too large on average, and gave moments to 13 of 22 that have no magnetic order. Its competing phases and elements may have used any of our builds. Put on one zero, their energies agreed within 0.13 meV per atom in nine of ten, but about one magnetic run in fifty ended in another state."}, "notes": ["The moments are spins alone, and a site's is that within a sphere whose radius is about 0.4 of its atom's shortest bond.", "A label such as Ni1 counts that element's sites, in the structure's order.", "The values with spin–orbit coupling rest on a further run, with no atom moved and the spins started along c. All the others leave it out.", "Plain r²SCAN's moments in the antiferromagnetic metals that we tested were about right where the measured ones are large, but 1 to 2 μB too high where those are about 2 μB or less. Plain r²SCAN also gives moments, small or large, to many metals that have no magnetic order.", "Without a U, r²SCAN can turn an insulating sulfide or selenide with moments into a metal, as r²SCAN did GaV₄S₈ in our tests, though most such metals had no gap in HSE06 either."], "caution": "Some of these results are doubtful; see the notes after them.", "values": {"magnetic_order": "antiferromagnetic", "kind_of_order_is_decided_in_this_method": true, "net_moment_μB_per_formula_unit": 0.0, "site_moments_μB": {"Ni1": [1.07, -1.07], "Ni2": [0.04, -0.04, 0.0]}, "with_spin_orbit": {"sizes_of_spin_moments_μB": {"Ni": {"from": 0.0, "to": 1.01}}}, "without_it_on_the_same_k_points": {"sizes_of_spin_moments_μB": {"Ni": {"from": 0.0, "to": 1.08}}}, "list_of_orders": [{"order": "the ground state's order (spins opposed in all of the Ni1–Ni1 pairs at 5.19 Å and 2/3 at 7.32 Å)", "energy_meV_per_magnetic_atom": -18.7}, {"order": "spins opposed in all of the Ni1–Ni1 pairs at 5.19 Å and none at 7.32 Å", "energy_meV_per_magnetic_atom": -16.9}, {"order": "spins opposed in none of the Ni1–Ni1 pairs at 5.19 Å and 2/3 at 7.32 Å", "energy_meV_per_magnetic_atom": -15.5}, {"order": "parallel spins", "energy_meV_per_magnetic_atom": 0}]}, "structure": {"cell": {"a": 7.32, "c": 5.195}, "sites": [["Bi", "2d", "1/3", "2/3", 0.3358], ["Ni", "1a", 0, 0, 0], ["Ni", "3e", 0.5, 0, 0], ["Se", "6i", 0.176, 0.824, 0.7765]], "relaxed_in": "r²SCAN", "starting_structure": "a calculated one from the Alexandria database"}, "ground_state": {"method": "r²SCAN", "program": "dft", "energy_above_hull_meV_per_atom": 57}, "notes_on_the_results": {"notes": ["By their coarse meshes of k-points, the list's energies can be several meV off.", "Spins are opposed in all of the Ni1–Ni1 pairs at 5.19 Å and in 2/3 at 7.32 Å. The spins form alternating (011) layers, 4.0 Å apart.", "This is the lowest state found from 14 collinear starts. The list's distances and energies, per magnetic atom, are from rougher runs with fewer k-points, on the structure relaxed from parallel spins. With the full k-points, and relaxed only where that promised a gain, this state lies 19.1 meV per magnetic atom below parallel spins. Relaxing this order promised next to no gain, so its structure is the one to which the parallel start relaxed. The list leaves out the state without moments, which lies at +177. The atoms that count as magnetic here are 1/4 of the Ni."]}}